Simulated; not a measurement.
{"formula": "Mn3Ir5", "space_group": "Cmmm", "property": "magnetocrystalline anisotropy and orbital moments", "method": {"name": "r²SCAN with spin–orbit coupling, in the projected form, by second variation, summed by tetrahedra", "program": "dft", "known_error": "On 20 ferromagnetic metals in our tests, given their measured structures and orders, it had the measured easy direction for 16 and the anisotropy constant within a factor of two for 10, but another order can reverse its sign. r²SCAN has no unique form for spins that can tilt. On 60 random magnets with small cells, in the DFT code but with smearing, older PAW data and coarser k-meshes, the spin–orbit part in its multicollinear form, which we trust less, differed from the projected form's by a median of 21%, and had the other sign for 6. In the projected form, second variation came within 10% of self-consistent runs for 56 of the 58 of those that had both."}, "notes": ["The anisotropy field is 2K/M, the magnetic hardness is √(K/μ₀M²), and the bound on the energy product is for a coercivity as large as that field.", "With so heavy an element, second variation can be a third off a self-consistent result.", "The anisotropy is for 0 K, and includes the dipolar energy. We haven't tested the orbital moments against measurements.", "The remaining notes are on the crystal's structure and ground state.", "r²SCAN can give a metal moments that are too large, or that the real one lacks, and can choose the wrong order.", "r²SCAN's large moments on Mn made several metals' volumes over 5% too large in our tests."], "structure": {"cell": {"a": 7.438, "b": 7.696, "c": 3.849}, "sites": [["Mn", "2a", 0, 0, 0], ["Mn", "4j", 0, 0.2565, 0.5], ["Ir", "2b", 0.5, 0, 0], ["Ir", "4e", 0.25, 0.25, 0], ["Ir", "4h", 0.2467, 0, 0.5]], "relaxed_in": "r²SCAN", "starting_structure": "a calculated one from the Alexandria database"}, "values": {"anisotropy_constant_MJ_per_m3": 3.5, "anisotropy_energy_meV_per_magnetic_atom": 0.8, "easy_axis": "b", "hard_axis": "a", "direction_is_clear_of_the_k_point_error": true, "anisotropy_field_T": 40, "magnetic_hardness_parameter": 9.56, "bound_on_the_energy_product_kJ_per_m3": 10, "spin_magnetisation_T": 0.22, "orbital_moments_μB": {"spins along b": {"Mn1": 0.082, "Mn2": 0.083, "Ir1": 0.172, "Ir2": 0.096, "Ir3": 0.032}, "spins along c": {"Mn1": 0.077, "Mn2": 0.088, "Ir1": 0.132, "Ir2": 0.055, "Ir3": 0.092}}}, "ground_state": {"method": "r²SCAN", "program": "dft", "energy_above_hull_meV_per_atom": 37, "magnetic_order": "ferrimagnetic"}, "notes_on_the_results": {"notes": ["In the calculated order, spins are opposed in all of the Mn1–Mn2 pairs at 2.76 Å and in none of the Mn2–Mn2 pairs at 3.72 Å. An element's sites are numbered as they come in the structure. The real crystal's pattern can be another.", "Spin–orbit coupling is added to the collinear state by second variation. In r²SCAN the spin moments within atomic spheres are Mn1 −3.51, Mn2 3.34, Ir1 −0.22, Ir2 −0.20, Ir3 −0.15 μB.", "The easiest direction is b. Spins along c cost 0.80 meV per magnetic atom more, and along a, the hardest, 1.38. The barrier between the first two is K = 3.50 MJ/m³, to within about 0.25 from the k-points and how they are summed.", "In meV per magnetic atom, the energy along c less that along b is made of +0.92 from spin–orbit coupling in second variation with smearing, −0.12 from removing the smearing and +0.00 from the dipolar fields between the atoms (without a sample's shape). Half the change in each element's spin–orbit energy is Mn +0.10, Ir +0.36. That splits what two elements cause together equally between them, and would add up to the first part if second order were exact. Here the shares add up to +0.45, which is far from it, so they are at best a rough guide to which element causes the anisotropy.", "Orbital moments are means over a site's atoms, projected on orthogonalised (Löwdin) atomic orbitals, in second variation, and positive where parallel to the atom's spin.", "The dipolar part is summed over the spin density of the run without spin–orbit coupling. It leaves out each atom's field on itself, taking an atom to be all the points that lie nearest to it.", "In its projected form, r²SCAN sees the spin density only along the direction that is being tested, so a tilt of the spins away from that direction has no exchange field.", "By the DFT code's own check, second variation's spin–orbit part may be off even in sign, through terms of higher order in the coupling or too coarse a k-mesh.", "The finest k-mesh has 11,664 points. The directions' energies are summed on it by tetrahedra, which have no smearing but converge more slowly with the k-mesh. The density, the spin and orbital moments and the elements' shares have a Gaussian smearing of 0.1 eV. The PAW data and the cutoff, of 627 eV, are the defaults of the DFT code."]}, "run_times": {"this_property": ["r²SCAN single point (8 atoms, 432 k-points, spin-polarised): 39 s on 4 vCPUs (Intel Xeon).", "NumPy and SciPy, dipolar sum over the spin density: 5 s on 4 vCPUs (Intel Xeon).", "r²SCAN single point with force-theorem magnetic anisotropy, continued from the converged state, 2 runs (8 atoms, 432 k-points, spin-polarised): 6.9 min (3,456-point k-mesh for the non-self-consistent bands) and 18 min (11,664-point k-mesh for the non-self-consistent bands) on 4 vCPUs (Intel Xeon).", "Together these used 1.7 vCPU-hours."]}}